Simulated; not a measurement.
{"formula": "BaAg2Al6", "space_group": "P4/mmm", "property": "electric field gradients and quadrupole couplings", "method": {"name": "r²SCAN", "program": "dft", "known_error": "In our tests on 74 crystals, 83 quadrupole couplings of various elements lay typically 10% from the measured ones, and within 25% four times in five, though small ones can be far off."}, "notes": ["The gradients are for atoms at rest. Vzz is the tensor's principal value of largest size. A coupling is the size of eQVzz/h, for the isotope's tabulated quadrupole moment Q (Stone, IAEA, INDC(NDS)-0833, 2021). A site's number counts its element's sites in the structure's order."], "caution": "Some of these results are doubtful; see the notes after them.", "values": {"sites": {"Ba": {"Vzz_1e21_V_per_m2": 4.2, "asymmetry": 0.0, "isotope": "137Ba", "quadrupole_coupling_size_MHz": 24.0, "highest_NQR_line_MHz": 12.0}, "Ag": {"Vzz_1e21_V_per_m2": -3.13, "asymmetry": 0.0}, "Al1": {"Vzz_1e21_V_per_m2": -0.75, "asymmetry": 0.0, "Vzz_axis": "along c", "isotope": "27Al", "quadrupole_coupling_size_MHz": 2.66, "highest_NQR_line_MHz": 0.799}, "Al2": {"Vzz_1e21_V_per_m2": -0.72, "asymmetry": 0.0, "Vzz_axis": "along c (towards a neighbouring Ag)", "isotope": "27Al", "quadrupole_coupling_size_MHz": 2.57, "highest_NQR_line_MHz": 0.77}, "Al3": {"Vzz_1e21_V_per_m2": 1.29, "asymmetry": 0.46, "Vzz_axis": "at right angles to c", "isotope": "27Al", "quadrupole_coupling_size_MHz": 4.57, "highest_NQR_line_MHz": 1.32}}}, "structure": {"cell": {"a": 4.671, "c": 8.454}, "sites": [["Ba", "1a", 0, 0, 0], ["Ag", "2h", 0.5, 0.5, 0.1691], ["Al", "1b", 0, 0, 0.5], ["Al", "1d", 0.5, 0.5, 0.5], ["Al", "4i", 0, 0.5, 0.325]], "relaxed_in": "r²SCAN", "starting_structure": "a calculated one from the Alexandria database"}, "ground_state": {"method": "r²SCAN", "program": "dft", "energy_above_hull_meV_per_atom": 76, "magnetic_order": "none"}, "notes_on_the_results": {"notes": ["By Löwdin's projections, Al1's p orbital along the axis of Vzz holds 0.74 electrons, and the two across it 0.67 each on average; Al2's p orbital along the axis of Vzz holds 0.74 electrons, and the two across it 0.64 each on average; Al3's p orbital along the axis of Vzz holds 0.63 electrons, and the two across it 0.76 each on average. These counts move charge from anions to cations, so they compare only between sites with like neighbours, and to about 0.03 electron. In our tests an imbalance of under 0.2 electron followed the gradient poorly.", "At Ba and Ag, a coarser mesh of k-points may change the gradient by up to a quarter, or by 0.04 × 10²¹ V/m² where it is small."]}, "run_times": {"this_property": ["r²SCAN single point with electric field gradients (9 atoms, 2,250 k-points): 13 s on 16 vCPUs (AMD EPYC).", "r²SCAN single point with electric field gradients (9 atoms, 980 k-points): 8 s on 4 vCPUs (AMD EPYC).", "r²SCAN single point (9 atoms, 486 k-points): 16 s on 4 vCPUs (AMD EPYC).", "Together these used 5.1 vCPU-minutes."]}}